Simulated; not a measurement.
{"formula": "ScRhF6", "space_group": "R-3", "property": "phonon spectrum", "method": {"name": "harmonic phonons by finite displacements in r²SCAN", "program": "The DFT code for the forces and phonopy 4.13 for the interpolation, with our own scripts for the force constants and sums", "known_error": "In our tests of r²SCAN on insulators without moments, the highest optical frequency at Γ, without any longitudinal shift, was typically 1.3% from the measured one (91 crystals) and the entropy at 298 K 1.2% (62), with nine in ten within about 6 and 4%, but one soft polar mode was 30% too low."}, "notes": ["The force constants are from frozen waves at 4 distinct wavevectors, on a superlattice that is at least 10 Å across.", "The LO–TO splitting is from Born charges and ε∞ found by perturbation theory with r²SCAN.", "The optical frequencies at Γ are without the shift of the longitudinal modes.", "The sums over the modes are given whether or not the crystal survives to each temperature, and leave out anharmonicity and thermal expansion.", "An instability between the calculated wavevectors could be missed, as could a weak one to a uniform strain.", "The Debye temperature is that of a Debye spectrum with the same mean frequency, and can lie far from the usual one, which rests on the sound waves.", "The dispersion's lines are in the reciprocal axes of the conventional cell, and run from Γ up to the wave that doubles the primitive cell. A point with * is interpolated, which is least sure for the lowest branches, and can make a real mode imaginary. At ζ = 0 the longitudinal modes have their shift for that direction.", "Wavevectors q are in the reciprocal axes of the conventional cell.", "The remaining notes are on the crystal's structure and ground state.", "In our tests on compounds of Rh, Ir, Pd, Pt or Au with oxygen or a halogen, the gap in r²SCAN was typically 30 to 50% narrower than HSE06's, which may itself be too wide."], "structure": {"cell": {"a": 5.125, "c": 13.944}, "sites": [["Sc", "3a", 0, 0, 0], ["Rh", "3b", 0, 0, 0.5], ["F", "18f", 0.0053, 0.3717, 0.2494]], "relaxed_in": "r²SCAN", "starting_structure": "a calculated one, made by putting other elements into a structure from the Materials Project or the Crystallography Open Database and relaxing it with the learned potential PET-OMat"}, "values": {"has_imaginary_modes": false, "highest_frequency_cm-1": 670, "optical_frequencies_at_gamma_cm-1": [132, 132, 200, 200, 221, 233, 233, 233, 239, 248, 274, 274, 379, 379, 386, 503, 508, 508, 550, 550, 629], "highest_longitudinal_frequency_at_gamma_cm-1": 670, "frequencies_at_zone_boundary_cm-1": {"q = (0, 1/2, 1)": [70, 73, 113, 127, 140, 177, 182, 197, 203, 226, 230, 251, 254, 258, 281, 391, 395, 424, 506, 511, 517, 551, 603, 620], "q = (1/2, 0, 1/2)": [94, 112, 114, 122, 123, 152, 163, 194, 204, 223, 240, 266, 307, 320, 327, 331, 351, 373, 520, 523, 551, 554, 633, 644], "q = (0, 0, 3/2)": [100, 100, 120, 120, 142, 154, 182, 182, 202, 230, 230, 241, 325, 325, 327, 327, 339, 368, 520, 520, 555, 555, 644, 655]}, "dispersion_cm-1": {"(ζ, 0, 0)": {"ζ = 0": [0, 0, 0, 132, 132, 200, 203, 221, 233, 233, 239, 248, 248, 274, 274, 379, 386, 401, 503, 508, 550, 550, 629, 654], "ζ = 3/8*": [76, 81, 105, 126, 130, 154, 188, 193, 208, 222, 244, 260, 274, 296, 324, 343, 374, 391, 514, 516, 544, 555, 633, 643], "ζ = 3/4*": [82, 100, 113, 121, 137, 155, 181, 198, 209, 222, 236, 248, 271, 314, 329, 335, 355, 404, 511, 520, 542, 555, 628, 647], "ζ = 9/8*": [82, 88, 108, 122, 133, 169, 188, 194, 211, 225, 230, 245, 289, 295, 325, 339, 370, 388, 514, 515, 548, 555, 636, 656], "ζ = 3/2": [70, 73, 113, 127, 140, 177, 182, 197, 203, 226, 230, 251, 254, 258, 281, 391, 395, 424, 506, 511, 517, 551, 603, 620]}, "(ζ, ζ, 0)": {"ζ = 0": [0, 0, 0, 132, 132, 200, 203, 221, 233, 233, 239, 248, 248, 274, 274, 379, 386, 401, 503, 508, 550, 550, 629, 654], "ζ = 1/6*": [54, 73, 79, 127, 132, 171, 193, 201, 209, 224, 248, 253, 262, 296, 320, 351, 368, 399, 509, 513, 550, 553, 632, 648], "ζ = 1/4*": [76, 101, 113, 124, 131, 143, 180, 192, 209, 230, 247, 256, 261, 313, 324, 336, 360, 407, 511, 518, 545, 550, 630, 639], "ζ = 1/3*": [91, 104, 108, 127, 134, 146, 176, 187, 204, 236, 244, 255, 257, 294, 300, 353, 384, 413, 511, 516, 532, 550, 620, 630], "ζ = 1/2": [70, 73, 113, 127, 140, 177, 182, 197, 203, 226, 230, 251, 254, 258, 281, 391, 395, 424, 506, 511, 517, 551, 603, 620]}, "(0, 0, ζ)": {"ζ = 0": [0, 0, 0, 132, 132, 200, 200, 228, 233, 233, 233, 239, 261, 274, 274, 379, 379, 405, 508, 508, 550, 550, 629, 670], "ζ = 3/8*": [36, 36, 43, 130, 130, 200, 200, 211, 230, 230, 232, 241, 275, 279, 279, 374, 374, 402, 508, 508, 552, 552, 631, 668], "ζ = 3/4*": [67, 67, 83, 127, 127, 191, 196, 196, 221, 227, 227, 242, 292, 292, 300, 362, 362, 393, 512, 512, 555, 555, 635, 664], "ζ = 9/8*": [91, 91, 118, 123, 123, 171, 187, 187, 208, 229, 229, 241, 308, 308, 325, 345, 345, 379, 517, 517, 555, 555, 641, 659], "ζ = 3/2": [100, 100, 120, 120, 142, 154, 182, 182, 202, 230, 230, 241, 325, 325, 327, 327, 339, 368, 520, 520, 555, 555, 644, 655]}}, "density_of_states": {"bin_width_cm-1": 40, "percent_of_modes": [0, 3, 9, 11, 10, 11, 11, 6, 5, 7, 2, 0, 8, 9, 0, 6, 2]}, "mean_frequency_cm-1": 307, "mean_frequency_by_element_cm-1": {"Sc": 300, "Rh": 261, "F": 316}, "debye_temperature_of_the_mean_frequency_K": 590, "widest_gap_cm-1": 79, "branch_groups": [{"branches": 18, "range_cm-1": [0, 424], "kinetic_energy_percent": {"F": 71, "Sc": 15, "Rh": 13}}, {"branches": 4, "range_cm-1": [503, 556], "kinetic_energy_percent": {"F": 84, "Rh": 13}}, {"branches": 2, "range_cm-1": [603, 670], "kinetic_energy_percent": {"F": 89}}], "zero_point_energy_meV_per_atom": 57.2, "vibrational_free_energy_meV_per_atom": {"50 K": 57, "100 K": 55, "200 K": 45, "298 K": 26, "600 K": -70, "1000 K": -254}, "vibrational_entropy_J_per_K_mol_atoms": {"50 K": 1.4, "100 K": 5.7, "200 K": 14.7, "298 K": 22.1, "600 K": 37.7, "1000 K": 50.0}, "isochoric_heat_capacity_J_per_K_mol_atoms": {"50 K": 3.4, "100 K": 9.3, "200 K": 16.8, "298 K": 20.3, "600 K": 23.6, "1000 K": 24.4}, "isochoric_specific_heat_at_298_K_J_per_g_K": 0.62, "mean_on_site_force_constant_N_per_m": {"Sc": 289, "Rh": 596, "F": 146}, "rms_displacement_along_one_axis_at_298_K_Å": {"Sc": 0.078, "Rh": 0.07, "F": 0.11}, "rms_displacement_along_one_axis_at_0_K_Å": {"Sc": 0.042, "Rh": 0.033, "F": 0.063}, "rms_displacement_by_axis_at_298_K_Å": {"Sc": {"c": 0.074, "perpendicular to c": 0.079}, "Rh": {"c": 0.067, "perpendicular to c": 0.072}, "F": {"c": 0.113, "perpendicular to c": 0.108}}}, "ground_state": {"method": "r²SCAN", "program": "dft", "energy_above_hull_meV_per_atom": 22, "magnetic_order": "none"}, "notes_on_the_results": {"notes": ["The zone's boundary is listed only where a wave doubles the cell. The softest mode there has 45% of its kinetic energy on Rh, 39% on F and 15% on Sc, and moves the atoms mostly perpendicular to c."]}, "run_times": {"this_property": ["r²SCAN single point, 11 runs (8 atoms, 6×6×6 k-mesh): 10 to 21 s each on 4 vCPUs (AMD EPYC), summing to 3.1 min.", "r²SCAN single point, 32 runs (16 atoms, 108 k-points): 11 to 15 s each on 16 vCPUs (AMD EPYC), summing to 7.0 min.", "r²SCAN DFPT permittivity and Born charges with their ground state (8 atoms, 162 k-points, further k-points of its own for the field's response): 9 s on 16 vCPUs (AMD EPYC).", "phonopy, phonon spectrum and thermal properties from given force constants (8 atoms): 4 s on 4 vCPUs (AMD EPYC).", "phonopy, phonon density of states from given force constants (8 atoms): 3 s on 4 vCPUs (AMD EPYC).", "phonopy, phonon dispersion from given force constants (8 atoms): 1 s on 4 vCPUs (AMD EPYC).", "Together these used 2.1 vCPU-hours."]}}